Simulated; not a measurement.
{"formula": "Mn2CoInN", "space_group": "P4/mmm", "property": "Bader charges", "method": {"name": "r²SCAN, with Bader's analysis of the density", "program": "our DFT code", "known_error": "In our tests on over 100 crystals, our DFT code's and VASP's mean charges of an element differed by 0.01 e in the median, and by about 0.3 e at most, in perchlorates, where our DFT code's match a calculation with all the electrons."}, "notes": ["A Bader charge is not an oxidation state: in a salt it's usually smaller, and in an alloy it also counts how the atoms share the space.", "Our own script averages the atoms' charges, and gives any maximum of the density on a bond between two like atoms of a non-metal or metalloid to those atoms.", "Electrons between the atoms, as in an electride, count as an atom's unless the density has a maximum there.", "The remaining notes are on the crystal's structure and ground state.", "r²SCAN can give a metal moments that are too large, or that the real one lacks, and can choose the wrong order.", "r²SCAN's large moments on Mn made several metals' volumes over 5% too large in our tests."], "caution": "The crystal's structure or ground state is in some doubt; see the notes after the results.", "values": {"mean_charges_e": {"Mn": 0.77, "Co": 0.24, "In": -0.23, "N": -1.55}, "mean_basin_volumes_Å3": {"Mn": 11.3, "Co": 12.2, "In": 19.6, "N": 9.6}}, "structure": {"cell": {"a": 3.99, "c": 4.022}, "sites": [["Mn", "2e", 0, 0.5, 0.5], ["Co", "1a", 0, 0, 0], ["In", "1c", 0.5, 0.5, 0], ["N", "1b", 0, 0, 0.5]], "relaxed_in": "r²SCAN", "starting_structure": "a calculated one from the Alexandria database"}, "ground_state": {"method": "r²SCAN", "program": "our DFT code", "energy_above_hull_meV_per_atom": 140, "magnetic_order": "antiferromagnetic"}, "notes_on_the_results": {"notes": ["The remaining notes are on the crystal's structure and ground state.", "In its magnetic order, a distortion strains the crystal by up to 2.8%, which is averaged out in the structure that is given."]}, "run_times": {"this_property": ["Our DFT code, r²SCAN single point with Bader charges (10 atoms, 864 k-points, spin-polarised): 2.4 min on 16 vCPUs (Intel Xeon)."]}}